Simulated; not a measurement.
{"formula": "KNaZnO2", "space_group": "C2/c", "property": "dielectric response", "method": {"name": "r²SCAN perturbation theory, at 0 K", "program": "dft", "known_error": "In our tests against measurements, in r²SCAN, electronic permittivities of main-group and closed-shell compounds were typically 4% too high (65 crystals), and static ones under 20 were 4% off (85, mostly measured at room temperature)."}, "notes": ["The indices and the reflectance, at normal incidence, hold well below the gap and above the vibrations, and the polarisability is by Clausius and Mossotti's relation. A single permittivity is a mean over directions, and the single index and the reflectance follow from the mean electronic permittivity. The principal indices are listed lowest first, and the birefringence is their spread.", "Tensors have x along a and y in the plane of a and b, and a Born tensor is that of the atom at its site's listed position, with a row for each direction of the field.", "The listed frequencies are harmonic, at Γ and transverse, with each degenerate set given once. Stability away from Γ wasn't calculated.", "The remaining notes are on the crystal's structure and ground state.", "A measured crystal that otherwise matches it is reported with a distortion to a lower symmetry, which the calculated one lacks.", "The gap of an oxide of Zn, Cd, In or tetravalent Sn in r²SCAN is often half the real one."], "structure": {"cell": {"a": 6.986, "b": 9.611, "c": 5.514, "beta": 126.23}, "sites": [["K", "4e", 0, 0.1254, 0.25], ["Na", "4e", 0, 0.7711, 0.25], ["Zn", "4e", 0, 0.4901, 0.25], ["O", "8f", 0.181, 0.3925, 0.1326]], "relaxed_in": "r²SCAN", "starting_structure": "a measured one from the Crystallography Open Database"}, "values": {"static_permittivity": 13.2, "electronic_permittivity": 3.08, "ionic_permittivity": 10.2, "refractive_index": 1.76, "principal_refractive_indices": [1.716, 1.721, 1.83], "birefringence": 0.114, "reflectance_below_the_gap": 0.075, "electronic_polarisability_Å3_per_formula_unit": 7.31, "static_permittivity_tensor": [[20.2, 0, -1.76], [0, 11.3, 0], [-1.76, 0, 8.22]], "electronic_permittivity_tensor": [[3.08, 0, -0.19], [0, 2.96, 0], [-0.19, 0, 3.21]], "born_charges_e": [{"site": "K", "mean": 1.15, "tensor": [[1.15, 0, 0.12], [0, 1.13, 0], [0.08, 0, 1.18]]}, {"site": "Na", "mean": 0.96, "tensor": [[0.92, 0, 0], [0, 1.06, 0], [0.02, 0, 0.91]]}, {"site": "Zn", "mean": 1.71, "tensor": [[1.73, 0, -0.49], [0, 1.39, 0], [-0.45, 0, 2.02]]}, {"site": "O", "mean": -1.91, "tensor": [[-1.9, 0.25, 0.18], [0.24, -1.79, 0.19], [0.17, 0.23, -2.05]]}], "infrared_active_frequencies_cm-1": [53, 90, 153, 198, 247, 254, 260, 285, 334, 391, 448, 488], "permittivity_that_each_adds": [4.96, 1.79, 0.43, 0.02, 0.0, 0.54, 0.25, 0.15, 1.22, 0.24, 0.49, 0.07], "other_optical_frequencies_cm-1": [79, 88, 107, 129, 145, 182, 232, 235, 249, 273, 301, 361, 375, 530, 540], "highest_polar_longitudinal_frequency_cm-1": 557}, "ground_state": {"method": "r²SCAN", "program": "dft", "energy_above_hull_meV_per_atom": 0, "magnetic_order": "none"}, "notes_on_the_results": {"notes": ["Of the 10.2 that the ions add to the mean permittivity, 4.96 comes from the vibration at 53 cm⁻¹ (kinetic energy 57% K, 17% Zn, 14% O and 12% Na), 1.79 from that at 90 cm⁻¹ (74% K, 12% Zn and 11% O) and 1.22 from that at 334 cm⁻¹ (75% O and 17% Zn). The polar vibrations' mean frequency, weighted by what each adds and taken over inverse squares, is 71 cm⁻¹.", "The lowest optical vibration's kinetic energy is 57% K, 17% Zn, 14% O and 12% Na, and the highest one's 100% O.", "The structure's symmetry forbids piezoelectricity.", "The remaining notes are on the crystal's structure and ground state.", "The crystal's relaxation began in space group P2_1/c with 20 atoms in the primitive cell, and ended within 0.03 Å of the higher symmetry of space group C2/c."]}, "run_times": {"this_property": ["r²SCAN DFPT Γ-point phonons, permittivity and Born charges with their ground state (10 atoms, 90 k-points, further k-points of its own for the field's response): 25 s on 16 vCPUs (AMD EPYC)."]}}